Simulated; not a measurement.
{"formula": "Zn4SeS3", "space_group": "P-43m", "property": "a dopant's or impurity's charge states, levels and formation energy", "of": {"defect": "Ta on Zn's site"}, "series": ["Guests on Zn's site in Zn4SeS3 (P-43m)", "Ta on Zn's site in different crystals"], "results": {"r²SCAN": {"method": {"name": "r²SCAN supercell at one k-point, searched from several starting structures in PBEsol, corrected for its size, and set against HSE06's band edges, with the energies of the states that are stable or nearly so from a larger supercell of 96 atoms", "program": "VASP 6.6.1 for the supercells and the alignment of the band edges, and our DFT code for the host's permittivities, gap in HSE06 and competing phases, with our own scripts for the search, the relaxations and the size correction", "known_error": "As it's run here, against 33 measured levels of 4d and 5d metals on a site (21 in Si or Ge), this method was 0.18 eV off on average, or 14% of the gap (35% at worst), and mostly too high, where guessing mid-gap is 26% off. Any that it didn't find in the gap (5) count as at its edge. That passed our mark. The tests of the method as it's run here weren't blind: the calculation, and our rules for which values count, were refined after results on those cases had been seen, though nothing was fitted to them. Formation energies were checked only for 8 interstitial 3d metals in Si, and were 0.43 eV (16%) from measured ones on average, and mostly too low.", "formation_energies": "They are VASP's, all lowered by 0.01 eV, which is our DFT code's difference from it on single points at a charge of +1, each with its own elements. That is because VASP's PAW files here are lighter."}, "values": {"host_band_gap_in_HSE06_eV": 3.03, "stable_charges": [3, 2, 1, 0, -1], "transition_levels": [{"charges": "+3/+2", "above_valence_band_eV": 0.69, "below_conduction_band_eV": 2.34}, {"charges": "+2/+1", "above_valence_band_eV": 1.16, "below_conduction_band_eV": 1.87}, {"charges": "+1/0", "above_valence_band_eV": 2.76, "below_conduction_band_eV": 0.27}, {"charges": "0/-1", "above_valence_band_eV": 2.81, "below_conduction_band_eV": 0.22}], "formation_energy_with_fermi_level_at_valence_band_top_eV": {"+3": -1.14, "+2": -0.45, "+1": 0.71, "0": 3.47, "-1": 6.28, "-2": 9.7}, "formation_energy_with_fermi_level_in_mid_gap_eV": 2.23, "growth_for_these_energies": {"favours_the_defect": "most", "chemical_potentials_from_elements_at_0_K_eV": {"Ta": -0.25, "Zn": -0.12}, "in_equilibrium_with": ["the phases into which the crystal would decompose, in its place", "solid TaZn₂ from the Materials Project", "solid ZnS from the Materials Project", "solid Ta₅S₈ (structure by analogy)"]}, "unpaired_electrons": {"+3": 0, "+2": 1, "+1": 2, "0": 3, "-1": 2}, "capture_of_a_carrier": {"charge_before": 2, "captures": "electron", "zero_phonon_line_eV": 1.87, "relaxation_energy_eV": 0.32, "mean_phonon_energy_meV": 32, "huang_rhys_factor": 9.8, "classical_barrier_to_nonradiative_capture_eV": 1.9, "emission_peak_if_radiative_eV": 1.55, "emission_width_at_300_K_eV": 0.32}}, "bader_charges": {"method": "Bader's partition of r²SCAN's density in our DFT code, on VASP's structures and spins, in units of e. They are usually much smaller than formal charges.", "by_the_cell's_charge": {"+3": {"guest": 2.11, "atom_that_it_replaces": 0.93, "nearest_neighbours": [{"element": "Se", "count": 1, "mean_charge": -0.77, "in_the_perfect_crystal": -0.84}, {"element": "S", "count": 3, "mean_charge": -0.93, "in_the_perfect_crystal": -0.97}]}, "+2": {"guest": 1.9, "atom_that_it_replaces": 0.93, "nearest_neighbours": [{"element": "Se", "count": 1, "mean_charge": -0.83, "in_the_perfect_crystal": -0.84}, {"element": "S", "count": 3, "mean_charge": -0.98, "in_the_perfect_crystal": -0.97}]}, "+1": {"guest": 1.64, "atom_that_it_replaces": 0.93, "nearest_neighbours": [{"element": "Se", "count": 1, "mean_charge": -0.87, "in_the_perfect_crystal": -0.84}, {"element": "S", "count": 3, "mean_charge": -1.02, "in_the_perfect_crystal": -0.97}]}, "0": {"guest": 1.35, "atom_that_it_replaces": 0.93, "nearest_neighbours": [{"element": "Se", "count": 1, "mean_charge": -0.9, "in_the_perfect_crystal": -0.84}, {"element": "S", "count": 3, "mean_charge": -1.05, "in_the_perfect_crystal": -0.97}]}, "−1": {"guest": 1.41, "atom_that_it_replaces": 0.93, "nearest_neighbours": [{"element": "Zn", "count": 2, "mean_charge": 0.64, "in_the_perfect_crystal": 0.94}, {"element": "Se", "count": 1, "mean_charge": -0.93, "in_the_perfect_crystal": -0.84}, {"element": "S", "count": 3, "mean_charge": -1.05, "in_the_perfect_crystal": -0.97}]}}}, "second_code": {"method": "Our DFT code repeated the stable states in r²SCAN as single points on VASP's structures and spins, with its own PAW files and its own energies of the elements. It then searched each for a lower electronic state, with the spin free and the atoms held. The structures, the band edges, any change in a larger supercell and any hydrogen-like estimate are taken from the first calculation, so those aren't checked.", "levels_above_valence_band": {"(+3/+2)": {"VASP_eV": 0.69, "dft_eV": 0.7, "difference_as_percent_of_the_gap": 0.4}, "(+2/+1)": {"VASP_eV": 1.16, "dft_eV": 1.17, "difference_as_percent_of_the_gap": 0.3}, "(+1/0)": {"VASP_eV": 2.76, "dft_eV": 2.76, "difference_as_percent_of_the_gap": 0.0}, "(0/−1)": {"VASP_eV": 2.81, "dft_eV": 2.81, "difference_as_percent_of_the_gap": -0.1}}, "formation_energy_from_the_elements_in_mid_gap": {"VASP_eV": 2.1, "dft_eV": 2.09, "difference_as_percent": -0.4}, "search_by_charge": {"+3": "It found no state more than 0.05 eV lower.", "+2": "It found no state more than 0.05 eV lower.", "+1": "It found no state more than 0.05 eV lower.", "0": "It found no state more than 0.05 eV lower.", "−1": "It found no state more than 0.05 eV lower."}}, "g0w0": {"method": "Our DFT code ran G₀W₀ from r²SCAN, without spin–orbit coupling, on the host's own cell, with a k-mesh of 3×3×3, and on the defect's closed shells, with the supercell's 48 sites and one k-point. A closed shell's quasiparticle gives the level with the atoms held, and our own code corrects that for the cell's size, taking its charge as a point. VASP's energy of the relaxation that follows is added where an electron leaves, and subtracted where one arrives. A level that takes several electrons at once is the mean of its steps. These levels weren't converged in the cell's size or checked against measurements, and a d or f level can depend strongly on the functional from which G₀W₀ starts.", "host's_gap_eV": 3.4, "levels": {"(+3/+2)": {"r²SCAN's_level_as_percent_of_HSE06's_gap": 23, "G₀W₀'s_level_above_its_valence_band_eV": 0.98, "as_percent_of_its_gap": 29, "steps": [{"from_charge": 3, "to_charge": 2, "G₀W₀'s_level_with_the_atoms_held_eV": 1.18, "r²SCAN's_relaxation_energy_eV": 0.29, "change_in_a_larger_supercell_eV": 0.09}]}}}}, "HSE06": {"method": {"name": "HSE06 supercell at one k-point, with the atoms relaxed from where r²SCAN left them after a search in PBEsol, and corrected for its size, with r²SCAN's changes of energy in a larger supercell of 96 atoms", "program": "Our DFT code, after the semilocal runs in VASP 6.6.1, with our own scripts for the search, the relaxations and the size correction", "known_error": "As it's run here, against 33 measured levels of 4d and 5d metals on a site (21 in Si or Ge), this method was 0.12 eV off on average, or 10% of the gap (32% at worst), and mostly too high, where guessing mid-gap is 26% off. Any that it didn't find in the gap (6) count as at its edge. That passed our mark. The tests of the method as it's run here weren't blind: the calculation, and our rules for which values count, were refined after results on those cases had been seen, though nothing was fitted to them."}, "values": {"host_band_gap_eV": 3.03, "stable_charges": [3, 2, 1, 0, -1], "transition_levels": [{"charges": "+3/+2", "above_valence_band_eV": 0.62, "below_conduction_band_eV": 2.41}, {"charges": "+2/+1", "above_valence_band_eV": 1.14, "below_conduction_band_eV": 1.89}, {"charges": "+1/0", "above_valence_band_eV": 2.73, "below_conduction_band_eV": 0.31}, {"charges": "0/-1", "above_valence_band_eV": 2.93, "below_conduction_band_eV": 0.11}], "capture_of_a_carrier": {"charge_before": 2, "captures": "electron", "zero_phonon_line_eV": 1.89, "relaxation_energy_eV": 0.32, "mean_phonon_energy_meV": 33, "huang_rhys_factor": 9.9, "classical_barrier_to_nonradiative_capture_eV": 1.9, "emission_peak_if_radiative_eV": 1.57, "emission_width_at_300_K_eV": 0.32}}}, "DD-RSH-CAM": {"method": {"name": "DD-RSH-CAM supercell at one k-point, with the atoms relaxed from where r²SCAN left them after a search in PBEsol, and corrected for its size, with r²SCAN's changes of energy in a larger supercell of 96 atoms", "program": "Our DFT code, after the semilocal runs in VASP 6.6.1, with our own scripts for the search, the relaxations and the size correction", "known_error": "As it's run here, against 31 measured levels of 4d and 5d metals on a site (21 in Si or Ge), this method was 0.17 eV off on average, or 13% of the gap (32% at worst), and mostly too high, where guessing mid-gap is 25% off. Any that it didn't find in the gap (6) count as at its edge. That passed our mark. It gave no value for 2 more. The tests of the method as it's run here weren't blind: the calculation, and our rules for which values count, were refined after results on those cases had been seen, though nothing was fitted to them."}, "values": {"host_band_gap_eV": 3.71, "stable_charges": [3, 2, 1, 0, -1], "transition_levels": [{"charges": "+3/+2", "above_valence_band_eV": 0.86, "below_conduction_band_eV": 2.85}, {"charges": "+2/+1", "above_valence_band_eV": 1.43, "below_conduction_band_eV": 2.28}, {"charges": "+1/0", "above_valence_band_eV": 3.13, "below_conduction_band_eV": 0.58}, {"charges": "0/-1", "above_valence_band_eV": 3.45, "below_conduction_band_eV": 0.26}], "capture_of_a_carrier": {"charge_before": 2, "captures": "electron", "zero_phonon_line_eV": 2.28, "relaxation_energy_eV": 0.35, "mean_phonon_energy_meV": 35, "huang_rhys_factor": 9.9, "classical_barrier_to_nonradiative_capture_eV": 2.66, "emission_peak_if_radiative_eV": 1.93, "emission_width_at_300_K_eV": 0.34}}}}, "agreement": "The functionals r²SCAN, HSE06 and DD-RSH-CAM agree that this defect can turn positive (a donor level) or negative (an acceptor level), and that it is stable at a charge of +3, +2, +1, 0 and −1. A level counts here however deep it is, and needn't dope the crystal. Of the levels that can be compared, (+1/0) differs most: r²SCAN, HSE06 and DD-RSH-CAM put it 91%, 90% and 84% of the way up their gaps, and differ by 7% of the gap. These results aren't independent: the hybrids start from r²SCAN's structures and spins, or from each other's, and try no other charge, and r²SCAN takes HSE06's band edges.", "formation_energy_from_the_elements_in_mid_gap": {"about": "The guest comes from its element at 0 K, and any atom that it replaces returns to its own, so no compound limits their chemical potentials. The Fermi level is in the middle of HSE06's gap, and each method has its own lowest charge there. The elements have r²SCAN's structures and magnetic orders in each method, but for weak moments and moves worth under 0.05 eV, and any change that r²SCAN found in a larger supercell is added in each. Unless it's noted otherwise, the r²SCAN and rev-vdW-DF2 values are VASP's, shifted by our DFT code's difference from it on single points in r²SCAN. The HSE06 value comes from the same code and supercells as its levels, with no dispersion forces. The rev-vdW-DF2 value comes from single points in VASP on r²SCAN's structures and spins, at each charge within 0.5 eV of the lowest in r²SCAN. HSE06's and rev-vdW-DF2's formation energies haven't been checked against measurements. HSE06's value rests on elemental Ta, and a hybrid is poorly suited to a metal with partly filled d bands.", "r²SCAN": {"program": "VASP, shifted towards our DFT code", "charge": 1, "energy_eV": 2.09}, "HSE06": {"program": "our DFT code", "charge": 1, "energy_eV": 2.15, "by_charge_with_fermi_level_at_valence_band_top_eV": {"+3": -1.13, "+2": -0.51, "+1": 0.63, "0": 3.36, "−1": 6.28}}, "rev-vdW-DF2": {"program": "VASP, shifted towards our DFT code", "charge": 1, "energy_eV": 2.48}, "agreement": {"on_the_sign": "they agree", "spread_eV": 0.39, "spread_as_percent_of_the_mean_size": 17}}, "explaining_quantities": {"about": "These are for the first supercell, and the charges that came out stable, except those whose energy is only an estimate. Each functional relaxes from the last one's structure, and stops once it's predicted to gain under 8 meV more (16 in r²SCAN, after its first step), so distances may be a few hundredths of an Å off its own minimum, or still the last one's. One k-point can split bonds that should be equal, by as much as 6% for a soft centre in a narrow gap, and so a splitting of that size doesn't show a real distortion. A guest's move off its site may be false too. Orbitals are Kohn–Sham ones at the supercell's one k-point, which misses the band edges, and count from that functional's own valence-band top with no correction for the cell's charge, so they aren't transition levels. The nearest atoms needn't all be bonded.", "host_band_edges_on_r²SCAN's_structure_with_the_mean_potentials_aligned": {"r²SCAN": {"valence_band_top_eV": 0.0, "conduction_band_bottom_eV": 2.4}, "HSE06": {"valence_band_top_eV": -0.42, "conduction_band_bottom_eV": 2.62}}, "host_static_permittivity_in_r²SCAN_principal_values": [8.8, 8.8, 8.8], "r²SCAN": {"moments_and_shares": "within VASP's atomic spheres", "nearest_atoms_of_the_replaced_atom_Å": {"S": [2.34, 2.34, 2.34], "Se": [2.42]}, "by_charge": {"+3": {"no_atom_moved_in_this_functional": true, "nearest_atoms_Å": {"S": [2.31, 2.31, 2.31], "Se": [2.41]}, "guest_off_its_site_Å": 0.02, "largest_move_of_a_host_atom_Å": 0.19, "the_cell's_moment_μB": 0, "highest_filled_orbital": {"eV": -0.62, "percent_on_the_guest": 0}, "lowest_empty_orbital": {"eV": 1.15, "percent_on_the_guest": 71}}, "+2": {"no_atom_moved_in_this_functional": true, "nearest_atoms_Å": {"S": [2.34, 2.35, 2.36], "Se": [2.45]}, "guest_off_its_site_Å": 0.04, "largest_move_of_a_host_atom_Å": 0.13, "the_cell's_moment_μB": 1, "moment_on_the_guest_μB": 0.66, "highest_filled_orbital": {"eV": 0.85, "percent_on_the_guest": 69}, "lowest_empty_orbital": {"eV": 1.33, "percent_on_the_guest": 72}}, "+1": {"nearest_atoms_Å": {"S": [2.43, 2.43, 2.43], "Se": [2.51]}, "guest_off_its_site_Å": 0.02, "largest_move_of_a_host_atom_Å": 0.09, "the_cell's_moment_μB": 2, "moment_on_the_guest_μB": 1.29, "highest_filled_orbital": {"eV": 1.15, "percent_on_the_guest": 74}, "lowest_empty_orbital": {"eV": 2.65, "percent_on_the_guest": 65}}, "0": {"nearest_atoms_Å": {"S": [2.36, 2.47, 2.48], "Se": [2.58]}, "guest_off_its_site_Å": 0.38, "largest_move_of_a_host_atom_Å": 0.39, "the_cell's_moment_μB": 3, "moment_on_the_guest_μB": 1.64, "highest_filled_orbital": {"eV": 2.19, "percent_on_the_guest": 61}, "lowest_empty_orbital": {"eV": 3.05, "percent_on_the_guest": 60}}, "-1": {"nearest_atoms_Å": {"S": [2.46, 2.46, 2.46], "Se": [2.72], "Zn": [2.79, 2.81]}, "guest_off_its_site_Å": 0.36, "largest_move_of_a_host_atom_Å": 0.8, "the_cell's_moment_μB": 2, "moment_on_the_guest_μB": 1.23, "highest_filled_orbital": {"eV": 1.62, "percent_on_the_guest": 70}, "lowest_empty_orbital": {"eV": 2.63, "percent_on_the_guest": 70}}}}, "HSE06": {"moments_and_shares": "Hirshfeld's and Voronoi's, in our DFT code", "nearest_atoms_of_the_replaced_atom_Å": {"S": [2.34, 2.34, 2.34], "Se": [2.42]}, "by_charge": {"+3": {"nearest_atoms_Å": {"S": [2.3, 2.3, 2.3], "Se": [2.41]}, "guest_off_its_site_Å": 0.01, "largest_move_of_a_host_atom_Å": 0.19, "the_cell's_moment_μB": 0, "highest_filled_orbital": {"eV": -0.65, "percent_on_the_guest": 0}, "lowest_empty_orbital": {"eV": 1.87, "percent_on_the_guest": 53}}, "+2": {"no_atom_moved_in_this_functional": true, "nearest_atoms_Å": {"S": [2.34, 2.35, 2.36], "Se": [2.45]}, "guest_off_its_site_Å": 0.04, "largest_move_of_a_host_atom_Å": 0.13, "the_cell's_moment_μB": 1, "moment_on_the_guest_μB": 0.74, "highest_filled_orbital": {"eV": 0.79, "percent_on_the_guest": 54}, "lowest_empty_orbital": {"eV": 2.07, "percent_on_the_guest": 56}}, "+1": {"nearest_atoms_Å": {"S": [2.4, 2.4, 2.4], "Se": [2.51]}, "guest_off_its_site_Å": 0.04, "largest_move_of_a_host_atom_Å": 0.07, "the_cell's_moment_μB": 2, "moment_on_the_guest_μB": 1.47, "highest_filled_orbital": {"eV": 1.23, "percent_on_the_guest": 58}, "lowest_empty_orbital": {"eV": 3.35, "percent_on_the_guest": 43}}, "0": {"nearest_atoms_Å": {"S": [2.35, 2.49, 2.49], "Se": [2.58]}, "guest_off_its_site_Å": 0.42, "largest_move_of_a_host_atom_Å": 0.42, "the_cell's_moment_μB": 3, "moment_on_the_guest_μB": 2.05, "highest_filled_orbital": {"eV": 2.26, "percent_on_the_guest": 48}, "lowest_empty_orbital": {"eV": 3.71, "percent_on_the_guest": 40}}, "-1": {"nearest_atoms_Å": {"S": [2.43, 2.43, 2.44], "Se": [2.68], "Zn": [2.8, 2.81]}, "guest_off_its_site_Å": 0.37, "largest_move_of_a_host_atom_Å": 0.78, "the_cell's_moment_μB": 2, "moment_on_the_guest_μB": 1.43, "highest_filled_orbital": {"eV": 1.72, "percent_on_the_guest": 56}, "lowest_empty_orbital": {"eV": 3.36, "percent_on_the_guest": 48}}}}, "DD-RSH-CAM": {"moments_and_shares": "Hirshfeld's and Voronoi's, in our DFT code", "nearest_atoms_of_the_replaced_atom_Å": {"S": [2.34, 2.34, 2.34], "Se": [2.42]}, "by_charge": {"+3": {"nearest_atoms_Å": {"S": [2.29, 2.29, 2.3], "Se": [2.41]}, "guest_off_its_site_Å": 0.01, "largest_move_of_a_host_atom_Å": 0.18, "the_cell's_moment_μB": 0, "highest_filled_orbital": {"eV": -0.65, "percent_on_the_guest": 0}, "lowest_empty_orbital": {"eV": 2.42, "percent_on_the_guest": 53}}, "+2": {"nearest_atoms_Å": {"S": [2.33, 2.34, 2.35], "Se": [2.45]}, "guest_off_its_site_Å": 0.04, "largest_move_of_a_host_atom_Å": 0.13, "the_cell's_moment_μB": 1, "moment_on_the_guest_μB": 0.75, "highest_filled_orbital": {"eV": 0.77, "percent_on_the_guest": 53}, "lowest_empty_orbital": {"eV": 2.67, "percent_on_the_guest": 56}}, "+1": {"nearest_atoms_Å": {"S": [2.4, 2.4, 2.4], "Se": [2.51]}, "guest_off_its_site_Å": 0.03, "largest_move_of_a_host_atom_Å": 0.08, "the_cell's_moment_μB": 2, "moment_on_the_guest_μB": 1.49, "highest_filled_orbital": {"eV": 1.19, "percent_on_the_guest": 58}, "lowest_empty_orbital": {"eV": 3.98, "percent_on_the_guest": 42}}, "0": {"nearest_atoms_Å": {"S": [2.34, 2.48, 2.48], "Se": [2.57]}, "guest_off_its_site_Å": 0.43, "largest_move_of_a_host_atom_Å": 0.42, "the_cell's_moment_μB": 3, "moment_on_the_guest_μB": 2.06, "highest_filled_orbital": {"eV": 2.42, "percent_on_the_guest": 48}, "lowest_empty_orbital": {"eV": 4.36, "percent_on_the_guest": 38}}, "-1": {"nearest_atoms_Å": {"S": [2.42, 2.43, 2.43], "Se": [2.68], "Zn": [2.83, 2.84]}, "guest_off_its_site_Å": 0.36, "largest_move_of_a_host_atom_Å": 0.75, "the_cell's_moment_μB": 2, "moment_on_the_guest_μB": 1.47, "highest_filled_orbital": {"eV": 2.01, "percent_on_the_guest": 16}, "lowest_empty_orbital": {"eV": 4.05, "percent_on_the_guest": 47}}}}}, "structure": {"host": {"relaxed_in": "r²SCAN", "relaxed_by": "our DFT code", "cell": {"a": 5.459}, "sites": [["Zn", "4e", 0.2564, 0.2564, 0.2564], ["Se", "1a", 0, 0, 0], ["S", "3c", 0, 0.5, 0.5]], "starting_structure": "an ordered model of a disordered alloy, made by putting other elements into a structure from the Materials Project or the Crystallography Open Database and relaxing it with the learned potential PET-OMat"}, "defect_in_r²SCAN": {"supercell_vectors_Å": [[-5.459, -5.459, 5.459], [-5.459, 5.459, 5.459], [-5.459, 0.0, -10.918]], "the_16_nearest_atoms_from_the_guest_by_charge_Å": {"+3": [["S", 1.3, -1.39, 1.31], ["S", -1.39, 1.31, 1.3], ["S", 1.3, 1.32, -1.39], ["Se", -1.4, -1.38, -1.39], ["Zn", 2.73, 2.74, 0.12], ["Zn", 0.11, 2.74, 2.74], ["Zn", 2.75, 0.12, 2.74], ["Zn", -0.14, 2.72, -2.9], ["Zn", 2.73, -0.11, -2.91], ["Zn", 2.75, -2.9, -0.09], ["Zn", -2.92, 2.74, -0.14], ["Zn", -0.1, -2.91, 2.76], ["Zn", -2.93, -0.11, 2.74], ["Zn", 0.06, -2.88, -2.9], ["Zn", -2.91, -2.87, 0.07], ["Zn", -2.92, 0.11, -2.9]], "+2": [["S", 1.31, -1.44, 1.3], ["S", -1.42, 1.37, 1.29], ["S", 1.3, 1.37, -1.41], ["Se", -1.42, -1.42, -1.41], ["Zn", 2.7, 0.09, 2.7], ["Zn", 0.04, 2.72, 2.69], ["Zn", 2.69, 2.73, 0.05], ["Zn", 2.68, -0.07, -2.9], ["Zn", -0.08, -2.88, 2.71], ["Zn", 2.71, -2.88, -0.08], ["Zn", -2.9, -0.07, 2.68], ["Zn", -0.11, 2.71, -2.89], ["Zn", -2.9, 2.72, -0.1], ["Zn", 0.0, -2.84, -2.89], ["Zn", -2.9, -2.85, 0.02], ["Zn", -2.89, 0.07, -2.88]], "+1": [["S", 1.37, -1.46, 1.37], ["S", -1.46, 1.38, 1.37], ["S", 1.37, 1.38, -1.46], ["Se", -1.46, -1.45, -1.45], ["Zn", 2.7, 2.7, 0.03], ["Zn", 0.02, 2.7, 2.7], ["Zn", 2.7, 0.01, 2.7], ["Zn", 2.69, -0.04, -2.86], ["Zn", -2.86, -0.04, 2.69], ["Zn", -0.05, 2.7, -2.86], ["Zn", -2.87, 2.69, -0.05], ["Zn", -0.03, -2.87, 2.69], ["Zn", 2.7, -2.87, -0.03], ["Zn", 0.0, -2.85, -2.84], ["Zn", -2.84, -2.85, 0.01], ["Zn", -2.85, 0.02, -2.85]], "0": [["S", -1.46, 1.3, 1.33], ["S", 1.51, -1.65, 1.07], ["S", 1.51, 1.07, -1.64], ["Se", -1.16, -1.63, -1.63], ["Zn", 0.24, 2.48, 2.5], ["Zn", -2.71, 2.49, -0.29], ["Zn", -2.71, -0.32, 2.51], ["Zn", 2.83, 2.39, -0.23], ["Zn", 2.82, -0.26, 2.42], ["Zn", 0.19, 2.4, -3.04], ["Zn", 0.2, -3.04, 2.41], ["Zn", -2.59, -3.04, -0.26], ["Zn", -2.62, -0.26, -3.02], ["Zn", 2.84, -0.24, -3.05], ["Zn", 2.84, -3.05, -0.23], ["S", 1.52, 3.83, 1.09]], "-1": [["S", 1.25, -1.84, 1.03], ["S", 1.28, 1.22, -1.71], ["S", -1.86, 1.22, 1.06], ["Se", -1.56, -1.53, -1.61], ["Zn", 2.01, 0.28, 1.91], ["Zn", 0.25, 2.04, 1.92], ["Zn", 2.61, 2.58, -0.3], ["Zn", -0.18, -3.08, 2.39], ["Zn", -3.08, -0.23, 2.39], ["Zn", -0.19, 2.47, -3.07], ["Zn", 2.54, -0.29, -3.08], ["Zn", 2.62, -3.06, -0.43], ["Zn", -3.13, 2.55, -0.35], ["Zn", -2.98, -2.97, -0.27], ["Se", -1.49, -1.5, 3.7], ["Zn", -0.21, -2.95, -3.07]]}}}, "notes": {"on all the methods": ["Charges from +3 to −3 were calculated, in a supercell of 48 atoms whose images lie 9.5 Å apart. There, at one mean-value k-point, away from Γ, VASP relaxed 86 defect structures with PBEsol, and then, with r²SCAN, the best at each charge that the defect held. A relaxation stops, often at its first step in the second functional, once it is predicted to gain under 4 meV more in the first or 8 meV in the second (16 after its first step), and that gain is counted. One that runs out of steps may have up to 50 meV left. The size correction (after Kumagai and Oba) uses a static permittivity of 8.8. Of the structures in PBEsol, 40 began from random distortions, at charges of +3, +2, +1, 0, −1 and −2. Where PBEsol left other forms near the best there, the lowest few were relaxed in r²SCAN too. Last, eight in PBEsol began from the best structure of a nearby charge. That stage found no clearly lower state that is counted. Since the first supercell's size can decide between close structures, one more of them, at a charge of 0, was relaxed in r²SCAN in a larger one too. No clearly lower state came of that.", "Only the nearest neighbours are listed, so longer bonds may be left out.", "Every value leaves out spin–orbit coupling, which in r²SCAN narrows the host's gap by 0.05 eV (2%). It is strong in the 5d shell of Ta, so any level or spin that involves that shell is less sure.", "The host was relaxed with its symmetry kept. On a coarser k-mesh that both codes took, VASP's gap with the supercell's PAW files differs from our DFT code's in HSE06 by −0.020 eV (−0.7%), and in DD-RSH-CAM by −0.018 eV (−0.5%).", "DD-RSH-CAM's share of exact exchange comes from the electronic permittivity in r²SCAN, and wasn't made self-consistent. Fitted to the screening in the random-phase approximation on r²SCAN's bands, its inverse range is 1.28 Å⁻¹.", "The search can still miss a lower structure. In 91 settled defects of a random sample, twelve further random starting structures at each charge that they held lowered the least energy at some Fermi level by over 0.1 eV in 11, in r²SCAN's first supercell. The median of those falls was 0.4 eV (17% of the gap), and the largest 1.9 eV. Counting unstable charges too, 27 of 424 states fell by over 0.1 eV. This record's values include no such further random structures.", "To scale any error here, 0.1 eV is 3.3% of this crystal's gap in HSE06. The tests and other runs of ours that the methods' notes cite mostly used earlier builds of the programs."], "on r²SCAN": ["Aligned by the mean electrostatic potential, HSE06's valence-band top lies 0.42 eV below r²SCAN's, and its conduction-band bottom 0.22 eV above r²SCAN's, whose gap is 2.40 eV with the supercell's settings. Unless it is said below, a deep level stays put while those edges move, so its depth changes by that edge's shift.", "With r²SCAN, VASP also relaxed the states that are stable or nearly so in a larger supercell, of 96 atoms whose images lie 13.4 Å apart, and corrected them likewise. That changed their energies by −0.14 eV at +3, −0.05 eV at +2, −0.03 eV at +1, −0.03 eV at 0 and −0.01 eV at −1. The results include those changes, while the structures and the relaxation that follows a capture are the first cell's. Any other charge takes the change of the nearest one that was repeated. Counting from the valence-band top, the first cell alone gave (+3/+2) at 0.60 eV; (+2/+1) at 1.14 eV; (+1/0) at 2.75 eV; (0/−1) at 2.79 eV.", "At a charge of +3, it has 3 S at 2.31 Å and 1 Se at 2.41 Å, where Zn had 3 S at 2.34 Å and 1 Se at 2.42 Å. At a charge of +2, with one unpaired electron and 83% of the atoms' spin on one Ta, it has 3 S at 2.35 Å and 1 Se at 2.45 Å, where Zn had 3 S at 2.34 Å and 1 Se at 2.42 Å. At a charge of +1, with two unpaired electrons and 85% of the atoms' spin on one Ta, it has 3 S at 2.43 Å and 1 Se at 2.51 Å, where Zn had 3 S at 2.34 Å and 1 Se at 2.42 Å. At a charge of 0, with three unpaired electrons and 82% of the atoms' spin on one Ta, it has 3 S at 2.36 to 2.48 Å and 1 Se at 2.58 Å, where Zn had 3 S at 2.34 Å and 1 Se at 2.42 Å, and lies 0.4 Å off the site. At a charge of −1, with two unpaired electrons and 87% of the atoms' spin on one Ta, it has 3 S at 2.46 Å, 1 Se at 2.72 Å and 2 Zn at 2.80 Å, where Zn had 3 S at 2.34 Å and 1 Se at 2.42 Å, and lies 0.4 Å off the site, and 2 Zn atoms have moved 0.8 Å towards the defect's site.", "These energies put the crystal 8 meV per atom above its competing phases of other formulas, which is within the functional's error, so it is taken as level with them, which narrows the chemical potentials' range or fixes them.", "At a charge of +2 the defect can capture an electron from the conduction-band bottom, which frees 1.87 eV. The atoms then move, by 1.9 amu^½ Å in mass-weighted distance, and give 0.32 eV to phonons, so the emission peaks at 1.55 eV. Of that relaxation, 0.10 eV is the correction for the cell's size, mostly for the ions' polarisation beyond it. The motion and its forces are only those within the cell. By the forces that set off that motion, the phonons' mean energy is 32 meV, and so the Huang–Rhys factor is 9.8. That makes the band 0.24 eV wide at half its height in the cold, and 0.32 eV at 300 K. The two states' parabolas cross 1.9 eV up, which is the classical barrier to capture without light. Any error in HSE06's gap passes into these energies. Stiff modes rule the phonons' mean energy, so the Huang–Rhys factor is a lower bound. This isn't the light of a transition within Ta's own d or f shells, which wasn't calculated. In our tests of an earlier version of this method in GaN, emission peaks were 0.15 to 0.9 eV too low, or 4 to 26% of its gap.", "Where Ta has a partly filled d or f shell, its levels are less sure, since r²SCAN misplaces such a shell.", "With the Fermi level at the valence-band top, the formation energy is 13.74 eV at a charge of −3. By these runs that charge is never stable, and in a larger cell the defect may not keep it.", "With the Fermi level less than 0.38 eV above the valence-band top its energy is below zero, so it would form until it had pushed the Fermi level back.", "The size correction reaches 2.1 eV in the first supercell, so the energy at a charge of +3 is less sure. The charge 0 is stable by only 0.02 eV, which is within this method's error, so it may not be stable at all. HSE06 often makes so wide a gap too narrow, by a few tenths of an eV or, in the widest, by over 2 eV, so levels may lie further from one edge or both than is given, and one just inside the true gap may be missed. The edges' error also passes into the formation energies of charged states, and of those with a shallow or localised carrier.", "The chemical potentials rest on energies at 0 K in r²SCAN, by our DFT code, of the elements, the host and any competing phases, each relaxed within its symmetry and searched for lower magnetic states in small cells. Those phases were picked from lists of known and predicted crystals by earlier calculations and learned potentials' estimates, so one may have been missed. Unmeasured cells that seem to be only the host with a little of the guest weren't counted.", "The potentials depend on a compound of which our lists have no measured structure. If it isn't really so stable, the defect would usually cost less."], "on HSE06": ["Our DFT code then relaxed the perfect cell and seven of the defect's structures in HSE06, on the same lattice. The perfect cell's atoms hardly moved. The valence-band top and the gap of 3.03 eV are HSE06's by our DFT code for the crystal's own cell, whose atoms were relaxed likewise, but on a k-mesh and with its symmetry kept. That hardly changed the gap.", "At each structure's end our DFT code searched for a lower electronic state, with the net spin free. The atoms were held in that search, so it can miss a state that is lower only once they have moved. For the states that count it found none more than 0.03 eV lower.", "With r²SCAN, VASP also relaxed the states that are stable or nearly so in a larger supercell, of 96 atoms whose images lie 13.4 Å apart, and corrected them likewise. That changed their energies by −0.14 eV at +3, −0.05 eV at +2, −0.03 eV at +1, −0.03 eV at 0 and −0.01 eV at −1. HSE06 wasn't run in that cell, and its energies at those charges are given the same changes. Any other charge takes the change of the nearest one that was repeated.", "As the Fermi level rises through the gap, the defect's charge goes from +3 to +2, then +1, then 0, then −1. (+3/+2) lies 0.62 eV above the valence-band top and 2.41 eV below the conduction-band bottom. (+2/+1) lies 1.14 eV above the valence-band top and 1.89 eV below the conduction-band bottom. (+1/0) lies 2.73 eV above the valence-band top and 0.31 eV below the conduction-band bottom. (0/−1) lies 2.93 eV above the valence-band top and 0.11 eV below the conduction-band bottom.", "Counting from the valence-band top, the study from r²SCAN's energies, in the same gap, has (+3/+2) at 0.69 eV; (+2/+1) at 1.16 eV; (+1/0) at 2.76 eV; (0/−1) at 2.81 eV.", "At a charge of +3, it has 3 S at 2.30 Å and 1 Se at 2.41 Å, where Zn had 3 S at 2.34 Å and 1 Se at 2.42 Å. At a charge of +2, with one unpaired electron and 74% of the atoms' spin on one Ta, it has 3 S at 2.35 Å and 1 Se at 2.45 Å, where Zn had 3 S at 2.34 Å and 1 Se at 2.42 Å. At a charge of +1, with two unpaired electrons and 73% of the atoms' spin on one Ta, it has 3 S at 2.40 Å and 1 Se at 2.51 Å, where Zn had 3 S at 2.34 Å and 1 Se at 2.42 Å. At a charge of 0, with three unpaired electrons and 68% of the atoms' spin on one Ta, it has 3 S at 2.35 to 2.49 Å and 1 Se at 2.58 Å, where Zn had 3 S at 2.34 Å and 1 Se at 2.42 Å, and lies 0.4 Å off the site. At a charge of −1, with two unpaired electrons and 71% of the atoms' spin on one Ta, it has 3 S at 2.43 Å, 1 Se at 2.68 Å and 2 Zn at 2.80 Å, where Zn had 3 S at 2.34 Å and 1 Se at 2.42 Å, and lies 0.4 Å off the site, and 2 Zn atoms have moved 0.8 Å towards the defect's site.", "The defect's own relaxation in HSE06 gained 0.01 eV at +3, 0.00 eV at +2, 0.02 eV at +1, 0.01 eV at 0, 0.03 eV at −1, 0.03 eV at −2 and 0.02 eV at −3.", "At a charge of +2 the defect can capture an electron from the conduction-band bottom, which frees 1.89 eV. The atoms then move, by 1.8 amu^½ Å in mass-weighted distance, and give 0.32 eV to phonons, so the emission peaks at 1.57 eV. Of that relaxation, 0.11 eV is the correction for the cell's size, mostly for the ions' polarisation beyond it. The motion and its forces are only those within the cell. By the forces that set off that motion, the phonons' mean energy is 33 meV, and so the Huang–Rhys factor is 9.9. That makes the band 0.24 eV wide at half its height in the cold, and 0.32 eV at 300 K. The two states' parabolas cross 1.9 eV up, which is the classical barrier to capture without light. Any error in HSE06's gap passes into these energies. Stiff modes rule the phonons' mean energy, so the Huang–Rhys factor is a lower bound. This isn't the light of a transition within Ta's own d or f shells, which wasn't calculated. This hybrid's light, as it's calculated here, wasn't checked against measurement.", "Where Ta has a partly filled d or f shell, its levels are less sure, since its starting structures and spins come from semilocal functionals, and a hybrid too can misplace such a shell.", "The charge 0 is stable by only 0.10 eV, which is within this method's error, so it may not be stable at all. The level (0/−1) lies so near the conduction-band bottom that the charge −1 may not be stable. HSE06 often makes so wide a gap too narrow, by a few tenths of an eV or, in the widest, by over 2 eV, so levels may lie further from one edge or both than is given, and one just inside the true gap may be missed."], "on DD-RSH-CAM": ["Our DFT code then relaxed the perfect cell and seven of the defect's structures in DD-RSH-CAM, on the same lattice. The perfect cell's atoms hardly moved. The valence-band top and the gap of 3.71 eV are DD-RSH-CAM's by our DFT code for the crystal's own cell, whose atoms were relaxed likewise, but on a k-mesh and with its symmetry kept. That widened the gap by 0.01 eV. DD-RSH-CAM's share of exact exchange falls from 100% at short range to 18% at long range, which is the inverse of the crystal's electronic permittivity, and is half way between at 0.4 Å.", "At each structure's end our DFT code searched for a lower electronic state, with the net spin free. The atoms were held in that search, so it can miss a state that is lower only once they have moved. For the states that count it found none more than 0.03 eV lower.", "With r²SCAN, VASP also relaxed the states that are stable or nearly so in a larger supercell, of 96 atoms whose images lie 13.4 Å apart, and corrected them likewise. That changed their energies by −0.14 eV at +3, −0.05 eV at +2, −0.03 eV at +1, −0.03 eV at 0 and −0.01 eV at −1. DD-RSH-CAM wasn't run in that cell, and its energies at those charges are given the same changes. Any other charge takes the change of the nearest one that was repeated.", "As the Fermi level rises through the gap, the defect's charge goes from +3 to +2, then +1, then 0, then −1. (+3/+2) lies 0.86 eV above the valence-band top and 2.85 eV below the conduction-band bottom. (+2/+1) lies 1.43 eV above the valence-band top and 2.28 eV below the conduction-band bottom. (+1/0) lies 3.13 eV above the valence-band top and 0.58 eV below the conduction-band bottom. (0/−1) lies 3.45 eV above the valence-band top and 0.26 eV below the conduction-band bottom.", "Counting from the valence-band top, the study from r²SCAN's energies, in HSE06's gap of 3.0 eV, has (+3/+2) at 0.69 eV; (+2/+1) at 1.16 eV; (+1/0) at 2.76 eV; (0/−1) at 2.81 eV. That puts (+3/+2) 2.34 eV, (+2/+1) 1.87 eV, (+1/0) 0.28 eV and (0/−1) 0.22 eV below HSE06's conduction-band bottom.", "At a charge of +3, it has 3 S at 2.29 Å and 1 Se at 2.41 Å, where Zn had 3 S at 2.34 Å and 1 Se at 2.42 Å. At a charge of +2, with one unpaired electron and 75% of the atoms' spin on one Ta, it has 3 S at 2.34 Å and 1 Se at 2.45 Å, where Zn had 3 S at 2.34 Å and 1 Se at 2.42 Å. At a charge of +1, with two unpaired electrons and 75% of the atoms' spin on one Ta, it has 3 S at 2.40 Å and 1 Se at 2.51 Å, where Zn had 3 S at 2.34 Å and 1 Se at 2.42 Å. At a charge of 0, with three unpaired electrons and 69% of the atoms' spin on one Ta, it has 3 S at 2.34 to 2.48 Å and 1 Se at 2.57 Å, where Zn had 3 S at 2.34 Å and 1 Se at 2.42 Å, and lies 0.4 Å off the site. At a charge of −1, with two unpaired electrons and 72% of the atoms' spin on one Ta, it has 3 S at 2.43 Å, 1 Se at 2.68 Å and 2 Zn at 2.83 Å, where Zn had 3 S at 2.34 Å and 1 Se at 2.42 Å, and lies 0.4 Å off the site, and 2 Zn atoms have moved 0.7 Å towards the defect's site.", "The defect's own relaxation in DD-RSH-CAM gained 0.02 eV at +3, 0.01 eV at +2, 0.03 eV at +1, 0.01 eV at 0, 0.07 eV at −1, 0.07 eV at −2 and 0.08 eV at −3.", "At a charge of +2 the defect can capture an electron from the conduction-band bottom, which frees 2.28 eV. The atoms then move, by 1.8 amu^½ Å in mass-weighted distance, and give 0.35 eV to phonons, so the emission peaks at 1.93 eV. Of that relaxation, 0.11 eV is the correction for the cell's size, mostly for the ions' polarisation beyond it. The motion and its forces are only those within the cell. By the forces that set off that motion, the phonons' mean energy is 35 meV, and so the Huang–Rhys factor is 9.9. That makes the band 0.26 eV wide at half its height in the cold, and 0.34 eV at 300 K. The two states' parabolas cross 2.7 eV up, which is the classical barrier to capture without light. Any error in DD-RSH-CAM's gap passes into these energies. Stiff modes rule the phonons' mean energy, so the Huang–Rhys factor is a lower bound. This isn't the light of a transition within Ta's own d or f shells, which wasn't calculated. This hybrid's light, as it's calculated here, wasn't checked against measurement.", "Where Ta has a partly filled d or f shell, its levels are less sure, since its starting structures and spins come from semilocal functionals, and a hybrid too can misplace such a shell."]}, "run_times": ["HSE06 single point, with a search for lower states, in our DFT code, 2 runs (48 atoms): 111 to 165 s each on 8 vCPUs (AMD EPYC).", "HSE06 relaxation, with a search for lower states, in our DFT code, 8 runs (48 atoms): 55 to 580 s each on 8 vCPUs (AMD EPYC, Intel Xeon).", "HSE06 band edges of the host in our DFT code (8 atoms): 5 s on 16 vCPUs (AMD EPYC).", "HSE06 relaxation of the host's own cell in our DFT code (8 atoms): 12 s on 8 vCPUs (AMD EPYC).", "HSE06 band edges of the host in our DFT code (8 atoms): 9 s on 8 vCPUs (AMD EPYC).", "DD-RSH-CAM single point, with a search for lower states, in our DFT code, 2 runs (48 atoms): 128 to 182 s each on 8 vCPUs (AMD EPYC).", "DD-RSH-CAM relaxation, with a search for lower states, in our DFT code, 8 runs (48 atoms): 63 to 1,266 s each on 8 vCPUs (AMD EPYC, Intel Xeon).", "DD-RSH-CAM band edges of the host in our DFT code (8 atoms): 8 s on 16 vCPUs (AMD EPYC).", "DD-RSH-CAM relaxation of the host's own cell in our DFT code (8 atoms): 11 s on 8 vCPUs (AMD EPYC).", "DD-RSH-CAM band edges of the host in our DFT code (8 atoms): 12 s on 8 vCPUs (AMD EPYC).", "HSE06 single point of a reference in our DFT code, 2 runs (1 to 2 atoms): 13 to 15 s each on 8 vCPUs (AMD EPYC).", "r²SCAN single point, with a search for lower states, in our DFT code, 6 runs (48 atoms): 29 to 170 s each on 8 vCPUs (AMD EPYC, Intel Xeon).", "r²SCAN single point of a reference in our DFT code, 2 runs (1 to 2 atoms): 4 to 16 s each on 8 vCPUs (AMD EPYC, Intel Xeon).", "G₀W₀ of the host in our DFT code (8 atoms): 8 s on 16 vCPUs (AMD EPYC).", "G₀W₀ of a doped supercell in our DFT code (48 atoms): 41 s on 16 vCPUs (AMD EPYC)."]}